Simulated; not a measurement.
{"material": "an amorphous solid of 13.0% La₂O₃, 24.0% B₂O₃, 10.0% SiO₂, 53.0% MgO by moles", "nominal_atomic_percent": {"B": 14.95, "La": 8.1, "Mg": 16.51, "O": 57.32, "Si": 3.12}, "how_its_cells_were_made": "The learned potential PET-MAD-S 1.6 cooled 6 melts of about 98 atoms (starting temperature 2900 to 4400 K) at 79 to 120 K/ps, with its pressure corrected to DFT's, to 45% of their starting temperature, and then to 300 K in a few ps. VASP, in r²SCAN+rVV10 without spin, then relaxed each glass's atoms and volume at 0 K. Springs kept the hot anions from pairing. So fast a quench leaves more disorder than a real glass has, and the composition may really crystallise or unmix.", "cells": 6, "density": {"method": "The volume that VASP's r²SCAN+rVV10 gave after the learned potential's quench.", "known_error": "It was 4% from the measured density (root mean square) in 45 oxide glasses and dense films.", "g_per_cm3": 3.71}, "thermal_conductivity": {"method": "Calculated by the harmonic theory of Allen and Feldman, in r²SCAN+rVV10 without spin, by our plane-wave PAW DFT code. That relaxed each cell's atoms again at its volume, to 0.003 eV/Å, and found its force constants by perturbation theory, at 500 eV and Γ. They were interpolated to 4×4×4 wavevectors, with the long-ranged forces of the Born charges. A mode's diffusivity sums its couplings to the others by the heat flux, and we gave that sum's delta function a Gaussian's standard deviation of 1.3 to 1.4 meV, which is four spacings of the lower half of the modes. The modes have Bose–Einstein statistics, and the structure is frozen at every temperature. Anharmonicity, the long free paths of sound waves, any electrons' heat and a film's interfaces are left out.", "known_error": "It usually reads low, and it failed its check on films. For about 55 bulk oxide glasses at room temperature, it gave a median 0.8 of the measured value, and 0.65 to 1.1 for eight in ten. About a quarter of those were measured as diffusivities, which we multiplied by our own heat capacities. For 19 oxide and nitride films the median was 0.8 too, but that range was 0.5 to 1.6, and it predicted the changes between one laboratory's films no better than assuming none. In–Zn and In–Ga–Zn oxides read 0.45 to 0.75, and no oxide of Hf or Zr could be checked. Other temperatures are nearly unchecked, and the cold values can be much lower still, as Si₃N₄'s was at 100 K.", "numerical_tests": "In tests on three to fourteen oxide cells each, other k-points, a higher cutoff or HSE06 moved the value at 300 K by under 2%. Twice the atoms moved Al₂O₃'s by 2%, and SiO₂'s by −1 ± 8%. VASP's force constants, with our own sum, agreed within 3% in two cells.", "cautions": ["Some of these results are doubtful; see the notes after them."], "at_300_k_w_per_m_k": 0.744, "its_standard_error_over_the_cells": 0.02, "by_cell_at_300_k_w_per_m_k": {"1": 0.796, "2": 0.735, "3": 0.731, "4": 0.76, "5": 0.685, "6": 0.756}, "thermal_diffusivity_at_300_k_mm2_per_s": 0.331, "by_temperature_w_per_m_k": {"100 K": 0.4, "150 K": 0.547, "200 K": 0.64, "250 K": 0.702, "300 K": 0.744, "400 K": 0.797, "500 K": 0.828, "600 K": 0.848}, "notes_on_the_results": {"cautions": ["In cells 1 and 6, some interpolated modes away from Γ are imaginary, and are left out.", "In cell 1, halving or doubling the Gaussian changes the value at 100 K by 13%."]}}, "minimum_thermal_conductivity": {"method": "Cahill and Pohl's formula, for comparison, with the speeds of sound from Voigt's averages of VASP's r²SCAN+rVV10 elastic constants. For those a learned potential proposed how the ions follow a strain.", "known_error": "For about 75 oxides and nitrides, the value at 300 K was a median 1.0 times the measured one, and 0.7 to 1.6 for eight in ten. Such cells' Young's moduli average about a fifth under the measured ones, so the speeds are probably a tenth low.", "longitudinal_and_transverse_speeds_km_per_s": [5.85, 3.03], "at_300_k_w_per_m_k": 1.1, "at_high_temperature_w_per_m_k": 1.3}, "thermodynamics": {"method": "Our harmonic sums over the same r²SCAN+rVV10 modes of our DFT code, at constant volume.", "known_error": "They weren't checked against measurements. They leave out anharmonicity, expansion, the glass transition and the configurational entropy.", "heat_capacity_j_per_g_k": {"100 K": 0.238, "150 K": 0.365, "200 K": 0.465, "250 K": 0.544, "300 K": 0.607, "400 K": 0.696, "500 K": 0.756, "600 K": 0.796}, "vibrational_entropy_at_300_k_j_per_k_and_mole_of_atoms": 16.6, "zero_point_energy_mev_per_atom": 92.0}, "vibrations": {"method": "Our sums over the same harmonic r²SCAN+rVV10 modes and Allen–Feldman diffusivities of our DFT code, with the cells pooled. A participation ratio is 1 where all atoms share a mode's energy equally.", "known_error": "They weren't checked against measurements. In four cells of various glasses, VASP's wavenumbers agreed within about 5 cm⁻¹ (root mean square). So small a cell describes the lowest band poorly, and overstates a localised mode's participation ratio.", "columns": ["per cent of the modes", "their mean diffusivity in mm²/s", "per cent of the conductivity at 300 K", "their mean participation ratio at Γ", "per cent of the infrared intensity at Γ, by the Born charges of every cell"], "by_wavenumber_per_cm": {"0 to 100": [6.8, 0.657, 20.4, 0.18, 1.0], "100 to 200": [15.1, 0.433, 28.9, 0.37, 4.1], "200 to 300": [15.7, 0.359, 23.1, 0.41, 8.0], "300 to 400": [13.0, 0.288, 13.7, 0.34, 9.2], "400 to 500": [10.7, 0.245, 8.4, 0.29, 10.7], "500 to 600": [7.6, 0.161, 3.3, 0.19, 5.9], "600 to 700": [7.6, 0.061, 1.0, 0.13, 3.3], "700 to 800": [5.0, 0.046, 0.4, 0.07, 4.5], "800 to 900": [2.6, 0.028, 0.1, 0.06, 3.4], "900 to 1000": [5.0, 0.045, 0.2, 0.07, 6.0], "1000 to 1100": [1.6, 0.042, 0.1, 0.05, 4.3], "1100 to 1200": [1.5, 0.083, 0.1, 0.05, 7.8], "1200 to 1300": [3.2, 0.121, 0.2, 0.06, 11.9], "1300 to 1400": [3.1, 0.15, 0.1, 0.06, 13.2], "1400 to 1500": [1.4, 0.147, 0.0, 0.05, 5.9], "1500 to 1600": [0.1, 0.063, 0.0, 0.02, 0.7], "1600 to 1700": [0.1, 0.014, 0.0, 0.02, 0.2]}}, "dielectric_response": {"method": "Perturbation theory in r²SCAN+rVV10 by our DFT code, on a shifted 2×2×2 mesh, with the ions' part from the harmonic modes at Γ. One soft mode can dominate that part in a cell, so these are medians over every cell.", "known_error": "These weren't themselves checked against measurements. In 356 oxide cells both constants were a median 2% above those of a method in VASP, whose static constant erred by about 25% against measured oxides. That one was 1.6 to 1.8 times too high for five of nine films with much La or Zr, and only 0.4 to 0.6 of the four highest measured constants, those of Nb₂O₅, SrTa₂O₆, LaLuO₃ and a bismuth borate.", "electronic_dielectric_constant": 2.97, "static_dielectric_constant": 10.7, "mean_born_charges_e": {"B": 2.1, "La": 3.92, "Mg": 2.05, "O": -1.85, "Si": 2.98}}, "run_times": ["r²SCAN+rVV10 relaxation, perturbation theory with a field and Allen–Feldman sums in our DFT code, 6 runs (96 to 103 atoms): 440 to 495 s each on 16 vCPUs (AMD EPYC)."]}